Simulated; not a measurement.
{"formula": "Nb2Pd9Sb", "space_group": "P4/mmm", "property": "orbital make-up of the electronic states", "method": {"name": "r²SCAN, with Löwdin's projections of the states", "program": "our DFT code", "known_error": "In our tests on 61 crystals, our DFT code and VASP agreed within 0.05 eV on a centre and 1 point on a share nine times in ten, but another choice of orbitals often changes a share by 10 to 60% of itself, and typically moves a centre by 0.1 eV, or by 0.3 for an early metal's d and 0.7 for a metal's p."}, "notes": ["Our DFT code projects the states on free atoms' orbitals, made orthogonal by Löwdin's method, and our own script averages over energy, so counts and shares are approximate.", "A shell's centre is the mean energy of the middle 80% of its filled states, over all its element's atoms, and its marks are the means around their 10% and 90% points. Its count includes its share of the bonds, so a formally empty shell has one too.", "Energies are from the Fermi level, and states are counted down to −12 eV, or −17 for Nb 4d, Sb 5s and Sb 5p. A shell may have gaps between its marks, so its centre is a mean and needn't be a level. Weight in a distant band can pull a mark far out, and the centre too.", "Densities of states are of both spins, and are converged to about 5%, except beside narrow peaks and in dips. Those at the Fermi level are averaged over about 0.1 eV, so beside a steep edge they take in its tail.", "The rest of the states lies in shells that aren't named, such as most elements' outer s, or in no orbital, as between the atoms. Most metals' empty p shells aren't projected on, so their neighbours' counts and shares take in part of that weight.", "These states are calculated without spin–orbit coupling, which would split Sb 5p."], "values": {"filled_shells": {"Nb 4d": {"electrons_per_atom": 3.9, "centre_eV": -3.59, "lower_mark_eV": -5.9, "upper_mark_eV": -0.7}, "Pd 4d": {"electrons_per_atom": 9.2, "centre_eV": -3.61, "lower_mark_eV": -5.6, "upper_mark_eV": -1.6}, "Sb 5s": {"electrons_per_atom": 1.6, "centre_eV": -9.97, "lower_mark_eV": -11.4, "upper_mark_eV": -2.9}, "Sb 5p": {"electrons_per_atom": 3.4, "centre_eV": -4.02, "lower_mark_eV": -6.4, "upper_mark_eV": -0.3}}, "states_at_the_fermi_level_per_eV_per_atom": 0.47, "mean_states_per_eV_per_atom_in_ranges_from_the_fermi_level": {"−1.5 to 0 eV": 0.58, "−0.3 to 0 eV": 0.57, "0 to 0.3 eV": 0.63, "0 to 1.5 eV": 0.89}, "shares_at_the_fermi_level_percent": {"Pd 4d": 39, "Nb 4d": 37, "Sb 5p": 16, "the rest": 8}, "states_at_the_fermi_level_per_eV_per_atom_of_its_element": {"Nb 4d": 1.03, "Pd 4d": 0.25, "Sb 5s": 0.013, "Sb 5p": 0.91}}, "structure": {"cell": {"a": 3.958, "c": 12.036}, "sites": [["Nb", "2g", 0, 0, 0.3313], ["Pd", "1c", 0.5, 0.5, 0], ["Pd", "2e", 0, 0.5, 0.5], ["Pd", "2h", 0.5, 0.5, 0.3409], ["Pd", "4i", 0, 0.5, 0.1802], ["Sb", "1a", 0, 0, 0]], "relaxed_in": "r²SCAN", "starting_structure": "a calculated one from the Alexandria database"}, "ground_state": {"method": "r²SCAN", "program": "our DFT code", "energy_above_hull_meV_per_atom": 63, "magnetic_order": "none"}, "notes_on_the_results": {"notes": ["Within 1.5 eV of the Fermi level the density of states, per eV and atom and averaged over about 0.1 eV, is highest (1.61) at +0.60 eV. It stays above half of that from +0.23 to +0.93 eV. Within 1.5 eV of the Fermi level it is lowest (0.14) at −0.60 eV."]}, "run_times": {"this_property": ["Our DFT code, r²SCAN single point with density of states (12 atoms, 243 k-points, 1,734-point k-mesh for the density of states): 31 s on 16 vCPUs (Intel Xeon)."]}}